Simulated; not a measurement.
{"formula": "CsTiBr3", "space_group": "C2/m", "property": "surface energy and band edges", "of": {"face": "(0 1 0)", "termination": "0.5 Br (out of 2 Br), with half a plane of CsTiBr at 1.88 Å, 1.5 Br (out of 2 Br) at 3.77 Å and CsTiBr at 5.66 Å beneath it as cut"}, "method": {"name": "r²SCAN+U+rVV10 (U = 1.4 eV on Ti) on a slab", "program": "dft"}, "notes": ["The cut isn't flat, but goes round some atoms.", "The cut breaks 18.8 Cs–Br (3.78 to 3.95 Å) bonds per nm², for the two new faces together.", "In the slab, the orbitals that have a U started from the crystal's own filling. The free atoms were slightly shaken. The outer ions' other fillings weren't searched, and one may lie lower.", "The slab is bare and stoichiometric. A learned potential (PET-OMat) chose its cut and starting positions, from which r²SCAN+U+rVV10 relaxed it, with its middle held.", "The remaining notes are on the crystal's structure and ground state.", "The crystal's structure is within 0.1 Å of space group P6_3/mmc.", "In our tests on five chlorides and bromides, the gap in r²SCAN with a U was up to 1.5 eV too narrow.", "r²SCAN+U+rVV10 can choose the wrong magnetic order, or give one to a crystal that really has none.", "With a U, an order of the d orbitals can distort a crystal far more than it really does."], "caution": "Some of these results are doubtful; see the notes after them.", "structure": {"cell": {"a": 13.143, "b": 7.563, "c": 6.491, "beta": 90.43}, "sites": [["Cs", "4i", 0.3331, 0, 0.2499], ["Ti", "2a", 0, 0, 0], ["Ti", "2c", 0, 0, 0.5], ["Br", "4i", 0.165, 0, 0.7528], ["Br", "8j", 0.0818, 0.2482, 0.2539]], "relaxed_in": "r²SCAN+U+rVV10 (U = 1.4 eV on Ti)", "starting_structure": "a measured one from the Crystallography Open Database", "slab": {"atoms": 60, "thickness_A": 11.3, "surface_cell": {"a": 6.49, "b": 26.29, "gamma": 90.4}}}, "values": {"surface_energy_J_per_m2": null, "ionisation_energy_eV": null, "electron_affinity_eV": null}, "ground_state": {"method": "r²SCAN+U+rVV10", "program": "dft", "energy_above_hull_meV_per_atom": 0, "magnetic_order": "antiferromagnetic", "kind_of_order_is_decided_in_this_method": false}, "notes_on_the_results": {"notes": ["Those differ slightly, which adds to the error of any difference between the runs, and can by itself fail a check.", "The slab, or the cell that it's set against, may not have kept the crystal's state of spins and orbitals. So its figures are unreliable, and none is given as a value.", "The remaining notes are on the crystal's structure and ground state.", "The crystal's relaxation began in space group P6_3/mmc with 10 atoms in the primitive cell, and didn't keep that symmetry.", "The magnetic order is undecided, since the lowest states are too close to rank with confidence.", "The gap depends on the order: in r²SCAN+U+rVV10 and on the same k-points, another state, with a net moment of 2.0 μB per formula unit, has a gap that is 0.12 eV narrower."], "on_the_method": {"known_error": "None applies, since it gives no value."}}, "run_times": {"this_property": ["The learned potential PET-OMat, first guess at the structure, which DFT may not use (20 atoms): 10 s on 4 vCPUs (AMD EPYC).", "The learned potential PET-OMat, screening and relaxations of candidate slabs, 4 runs (at most 96 atoms): from 56 s (1 face) to 3.9 min (12 faces) on 16 vCPUs, summing to 7.2 min.", "r²SCAN+U+rVV10 relaxation in a fixed cell, with its SCF unconverged (60 atoms, 3 k-points, spin-polarised, cell with vacuum, 2 steps): 83 min on 16 vCPUs (AMD EPYC).", "r²SCAN+U+rVV10 relaxation in a fixed cell (60 atoms, 3 k-points, spin-polarised, cell with vacuum, 7 steps): 2.1 h on 32 vCPUs (AMD EPYC).", "r²SCAN+U+rVV10 single point, 14 runs (spin-polarised): from 12 s (20 atoms, 28 k-points) to 12 min (100 atoms, 6 k-points, cell with vacuum) on 16 vCPUs (AMD EPYC), summing to 36 min.", "r²SCAN+U+rVV10 single point (60 atoms, 10 k-points, spin-polarised, cell with vacuum): 7.3 min on 32 vCPUs (AMD EPYC).", "r²SCAN+U+rVV10 relaxation in a fixed cell, 8 runs (spin-polarised): from 50 s (20 atoms, 28 k-points, 4 steps) to 20 min (60 atoms, 4 k-points, cell with vacuum, 13 steps) on 16 vCPUs (AMD EPYC), summing to 61 min.", "r²SCAN+U+rVV10 relaxation in a fixed cell (100 atoms, 3 k-points, spin-polarised, cell with vacuum, 5 steps): 4.0 min on 32 vCPUs (AMD EPYC).", "r²SCAN+U+rVV10 single point with band energies, 3 runs (spin-polarised): from 12 s (20 atoms, 16 k-points, bands at 1 k-point) to 12 min (100 atoms, 6 k-points, bands at 14 k-points, cell with vacuum) on 16 vCPUs (AMD EPYC), summing to 23 min.", "HSE06 single point with band energies, 2 runs (20 atoms, 16 k-points, bands at 6 k-points, spin-polarised): 64 to 75 s each on 32 vCPUs (AMD EPYC).", "PBEsol+U single point, 2 runs (20 atoms, 4 k-points, spin-polarised): 12 to 22 s each on 4 vCPUs (AMD EPYC).", "PBEsol+U search for the lowest filling of the orbitals (20 atoms, 4 k-points, spin-polarised, light settings): 56 s on 4 vCPUs (AMD EPYC).", "HSE06 single point, with its SCF unconverged, 4 runs (60 atoms, 2 k-points, spin-polarised, cell with vacuum): 11 to 19 min each on 32 vCPUs (AMD EPYC), summing to 60 min.", "r²SCAN+U+rVV10 single point, with its SCF unconverged (100 atoms, 6 k-points, spin-polarised, cell with vacuum): 47 min on 32 vCPUs (AMD EPYC).", "r²SCAN+U+rVV10 single point (100 atoms, 6 k-points, spin-polarised, cell with vacuum): 3.9 h on 32 vCPUs (Intel Xeon).", "Together these used 313 vCPU-hours.", "These runs were for 6 cuts of its faces together."]}}